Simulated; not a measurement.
{"material": "amorphous Ge₃₀Se₆₁Te₉", "nominal_atomic_percent": {"Ge": 30.0, "Se": 61.0, "Te": 9.0}, "how_its_cells_were_made": "A learned potential (a NEP) cooled 6 melts of about 100 atoms (starting temperature 1200 K) at 0.7 K/ps, under 0.3 GPa, and another, PET-MAD, annealed them. VASP, in r²SCAN+rVV10 without spin, then relaxed each glass's atoms and volume at 0 K. The melts were cooled under a load, which was chosen to bring six trial glasses near their measured densities. So fast a quench leaves more disorder than a real glass has, and the composition may really crystallise or unmix.", "cell": "Number 3 of 6. One cell's values scatter about the glass's.", "atoms_in_the_cell": {"Ge": 30, "Se": 61, "Te": 9}, "structure": {"method": "A learned potential's quench, last relaxed in r²SCAN+rVV10 by our DFT code.", "cubic_cell_side_angstrom": 14.681, "positions_angstrom": {"Ge": [[11.24, 2.1, 8.19], [5.29, 11.56, 3.14], [10.36, 14.5, 2.63], [4.92, 4.61, 8.55], [11.52, 2.34, 0.32], [10.16, 7.4, 0.75], [13.6, 14.57, 10.06], [3.22, 14.04, 5.47], [6.79, 6.04, 0.58], [5.1, 12.53, 14.44], [12.76, 12.8, 1.68], [4.7, 12.26, 11.43], [13.31, 9.27, 0.54], [8.92, 6.29, 4.18], [11.83, 7.35, 5.82], [8.93, 0.66, 5.84], [3.52, 0.7, 1.47], [2.71, 7.16, 9.56], [9.94, 9.87, 13.79], [9.78, 9.42, 7.96], [5.9, 8.17, 3.21], [7.53, 2.06, 8.04], [13.35, 14.44, 13.02], [1.38, 5.11, 6.72], [1.0, 7.42, 12.81], [13.14, 5.44, 13.99], [6.35, 7.87, 8.83], [1.99, 12.8, 8.71], [5.37, 2.83, 0.35], [7.78, 10.41, 10.88]], "Se": [[6.85, 8.23, 11.14], [0.88, 9.0, 14.63], [11.33, 0.09, 9.43], [5.73, 14.01, 12.72], [8.36, 11.44, 12.96], [0.04, 14.03, 8.06], [13.1, 3.5, 8.75], [5.24, 13.63, 4.28], [14.6, 1.31, 11.7], [7.03, 5.67, 8.27], [1.99, 8.77, 11.14], [13.76, 8.74, 5.72], [12.52, 7.01, 1.25], [11.16, 1.52, 5.87], [10.5, 12.82, 0.96], [6.38, 8.32, 0.84], [2.34, 5.69, 13.46], [1.4, 10.58, 8.01], [14.48, 13.57, 0.21], [10.92, 7.34, 8.03], [6.17, 11.72, 9.65], [6.76, 12.02, 1.32], [2.41, 12.84, 11.03], [9.34, 3.36, 8.94], [12.25, 10.41, 13.41], [0.71, 6.62, 8.46], [3.78, 5.27, 10.52], [9.79, 9.61, 1.48], [6.6, 6.36, 4.54], [9.67, 7.59, 13.14], [9.67, 1.93, 1.83], [12.55, 14.29, 3.52], [10.52, 11.02, 6.37], [9.83, 4.51, 5.23], [8.24, 14.46, 7.95], [10.09, 8.32, 4.39], [5.79, 1.13, 1.95], [8.73, 13.72, 4.15], [3.06, 13.13, 0.83], [13.22, 12.67, 11.42], [13.35, 2.69, 1.67], [7.24, 3.04, 13.58], [7.48, 9.34, 7.38], [11.2, 0.65, 13.34], [3.06, 1.72, 5.05], [4.48, 10.64, 13.16], [13.49, 6.78, 12.11], [7.02, 5.3, 13.02], [3.77, 4.9, 6.48], [8.98, 5.54, 1.72], [7.21, 2.31, 5.7], [3.93, 13.67, 7.7], [10.0, 10.43, 10.09], [3.55, 8.03, 3.47], [1.85, 1.42, 3.05], [4.16, 8.49, 8.2], [6.7, 10.09, 4.31], [11.12, 4.29, 13.63], [5.05, 4.83, 1.56], [3.29, 2.05, 14.19], [5.49, 2.37, 9.2]], "Te": [[2.26, 10.57, 5.56], [3.13, 10.31, 2.34], [13.41, 10.56, 2.79], [0.46, 4.07, 0.15], [12.53, 5.1, 4.79], [0.39, 2.72, 7.26], [0.66, 5.98, 4.41], [1.05, 12.89, 4.73], [12.97, 10.83, 7.09]]}}, "density": {"method": "The volume that VASP's r²SCAN+rVV10 gave after the learned potential's quench.", "known_error": "It was about 4% under the measured density in 32 chalcogenide glasses and films.", "g_per_cm3": 4.27}, "thermal_conductivity": {"method": "Calculated by the harmonic theory of Allen and Feldman, in r²SCAN+rVV10 without spin, by our plane-wave PAW DFT code. That relaxed the cell's atoms again at its volume, to 0.003 eV/Å, and found its force constants by perturbation theory, at 300 eV and Γ. They were interpolated to 4×4×4 wavevectors, with the long-ranged forces of the Born charges. A mode's diffusivity sums its couplings to the others by the heat flux, and we gave that sum's delta function a Gaussian's standard deviation of 0.4 meV, which is four spacings of the lower half of the modes. The modes have Bose–Einstein statistics, and the structure is frozen at every temperature. Anharmonicity, the long free paths of sound waves, any electrons' heat and a film's interfaces are left out.", "known_error": "It usually reads low, and it failed its check on changes. For about 35 chalcogenide glasses and films at room temperature, it gave a median of about 0.75 of the measured value, and 0.6 to 1.15 for eight in ten. Most bulk selenides read about 0.7, as did Ge₂Sb₂Te₅, the best-measured film, while one laboratory's films and two Te-rich glasses mostly read high. It followed the changes among bulk Ge–Ga–Se glasses, but among like tellurides it did worse than assuming none. Other temperatures are unchecked, and many such glasses soften or crystallise below 600 K.", "at_300_k_w_per_m_k": 0.145, "along_x_y_and_z_at_300_k_w_per_m_k": [0.159, 0.131, 0.144], "by_temperature_w_per_m_k": {"100 K": 0.127, "150 K": 0.137, "200 K": 0.141, "250 K": 0.143, "300 K": 0.145, "400 K": 0.146, "500 K": 0.147, "600 K": 0.147}}, "dielectric_response": {"method": "Perturbation theory in r²SCAN+rVV10 by our DFT code, on one shifted k-point, with the ions' part from the harmonic modes at Γ. One soft mode can dominate that part in a cell.", "known_error": "These weren't checked against measurements, and defect levels in a quenched cell's gap can inflate them. In 99 chalcogenide cells the electronic constant was a median 6% above that of a method in VASP, and the static one 9%.", "electronic_dielectric_constant": 6.63, "static_dielectric_constant": 9.5, "mean_born_charges_e": {"Ge": 2.41, "Se": -1.23, "Te": 0.27}}, "run_times": ["r²SCAN+rVV10 relaxation, perturbation theory with a field and Allen–Feldman sums in our DFT code (100 atoms): 1,134 s on 16 vCPUs (AMD EPYC)."]}